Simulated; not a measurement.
{"formula": "CuAlSe2", "space_group": "I-42d", "property": "relaxed structure and ground state", "method": {"name": "RPBE", "program": "dft", "in_general": "The crystal is relaxed with density functional theory in a plane-wave PAW code, using RPBE, a GGA functional, with spin. DFT starts from a learned potential's guess (PET-MAD or PET-OMat) where that lies near the starting structure, and from the starting structure too where the guess goes far. A few collinear magnetic orders are tried wherever a moment survives, and the relaxation keeps the starting symmetry unless such an order lowers it. All this is at 0 K, for perfectly ordered crystals, without zero-point energy, spin–orbit coupling, a Hubbard U or long-range dispersion forces."}, "structure": {"cell": {"a": 5.719, "c": 11.246}, "sites": [["Cu", "4a", 0, 0, 0], ["Al", "4b", 0, 0, 0.5], ["Se", "8d", 0.2544, 0.25, 0.125]], "relaxed_in": "RPBE", "starting_structure": "a measured one from the Crystallography Open Database", "before_relaxation": {"space_group": "I-42d", "cell": {"a": 5.617, "c": 10.922}, "sites": [["Cu", "4a", 0, 0, 0], ["Al", "4b", 0, 0, 0.5], ["Se", "8d", 0.26, 0.25, 0.125]]}}, "values": {"volume_Å3_per_atom": 22.99, "density_g_per_cm3": 4.49, "formation_energy_eV_per_atom": -0.585, "band_gap_eV": 0.82, "least_direct_gap_eV": 0.82, "magnetic_order": "none"}, "measured": ["Measured at an unlisted temperature: a = 5.617 Å and c = 10.922 Å (Hahn et al., Zeitschrift für anorganische und allgemeine Chemie 271, 153, 1953; COD 1542202). The relaxed volume is 6.7% larger. In the measured cell, the relaxed fractional coordinates put every atom within 0.04 Å of its measured place."], "notes_on_the_results": {"notes": ["Relaxed CuAlSe₂: space group I-42d, 8 atoms in the primitive cell, 22.99 Å³ per atom, 4.49 g/cm³", "Neighbours: Cu has 4 Se at 2.48 Å [CuSe₄ tetrahedron]. Al has 4 Se at 2.45 Å [AlSe₄ tetrahedron]. Se has 2 Al at 2.45 Å and 2 Cu at 2.48 Å.", "Formation energy: −0.585 eV per atom, from fcc Cu (space group Fm-3m), fcc Al (space group Fm-3m) and trigonal Se (space group P3_121).", "Magnetism: no moments survive from a start with parallel spins.", "Band gap (RPBE): 0.82 eV, direct, at Γ."]}, "run_times": {"this_calculation": ["RPBE single point, 3 runs (8 atoms): from 7 s (200 k-points) to 8 s (256 k-points) on 4 vCPUs, summing to 23 s.", "RPBE relaxation, 2 runs (8 atoms): 7 s (5×5×5 k-mesh, 2 steps) and 9 s (75 k-points, 6 steps) on 4 vCPUs (AMD EPYC).", "RPBE single point with band energies, 2 runs (8 atoms, 147 k-points): 15 s (bands at 3 k-points) and 39 s (bands at 70 k-points) on 4 vCPUs (Intel Xeon).", "Together these used 6.2 vCPU-minutes."]}}